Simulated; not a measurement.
{"formula": "AgGa3Al", "space_group": "Pmma", "property": "relaxed structure and formation energy", "method": {"name": "r²SCAN", "program": "dft", "known_error": "On alloys and other crystals with few anions or none in our tests, it missed measured formation enthalpies by 0.05 eV per atom and volumes by 1.5% on average. Its competing phases and elements may have used any of our builds. Put on one zero, their energies agreed within 0.13 meV per atom in nine of ten, but about one magnetic run in fifty ended in another state."}, "notes": ["The hull is built from a list of measured and predicted phases of these elements, in the same method. Most of those were relaxed by a learned potential and then loosely by DFT, which in a few left the potential's cell as it was.", "In our tests the cohesive energies of 22 transition metals missed by 0.4 eV per atom on average, and a compound carries its elements' errors in proportion.", "The states at the Fermi level are averaged over about 0.1 eV.", "A label such as Ga1 counts that element's sites, in the structure's order.", "The formation energy is relative to fcc Ag, α-Ga and fcc Al.", "Our list of phases has no other structure of this formula, so none was compared."], "values": {"formation_energy_eV_per_atom": 0.085, "energy_above_hull_meV_per_atom": 102, "cohesive_energy_eV_per_atom": 2.91, "band_gap_eV": 0.0, "states_at_fermi_level_per_eV_per_atom": 0.3, "unenhanced_sommerfeld_coefficient_mJ_per_K2_per_mol_of_atoms": 0.7, "density_g_per_cm3": 6.35, "volume_Å3_per_atom": 18.0, "magnetic_order": "none", "dimensions_of_bonding": 3, "is_polar": false, "nearest_neighbours_Å": {"Ga–Al": 2.65, "Ag–Ga": 2.74}, "neighbours": {"Ag": "8 Ga (4 at 2.74 and 4 at 2.99 Å), 2 Ag at 2.85 Å and 2 Al at 3.48 Å [distorted cuboctahedron]", "Ga1": "2 Al at 2.65 Å, 4 Ga (2 at 2.70 and 2 at 2.85 Å) and 4 Ag at 2.99 Å", "Ga2": "2 Al at 2.69 Å, 4 Ga (2 at 2.70 and 2 at 2.85 Å) and 2 Ag at 2.74 Å", "Al": "6 Ga (2 at 2.65 and 4 at 2.69 Å), 2 Al at 2.85 Å and 2 Ag at 3.48 Å"}, "lowest_mixture_of_other_formulas": [{"formula": "Ga", "share_of_atoms": 0.6}, {"formula": "AgAl", "space_group": "Pmmn", "share_of_atoms": 0.4, "formation_energy_eV_per_atom": -0.043, "structure_is_from": "Alexandria"}], "energy_above_that_mixture_meV_per_atom": 102}, "structure": {"cell": {"a": 10.498, "b": 2.852, "c": 6.013}, "sites": [["Ag", "2a", 0, 0, 0], ["Ga", "2f", 0.25, 0.5, 0.0094], ["Ga", "4j", 0.0959, 0.5, 0.6491], ["Al", "2e", 0.25, 0, 0.3808]], "relaxed_in": "r²SCAN", "before_relaxation": {"source": "a calculated one from the Alexandria database", "space_group": "Pmma", "cell": {"a": 9.998, "b": 2.855, "c": 6.507}, "sites": [["Ag", "2a", 0, 0, 0], ["Ga", "2f", 0.25, 0.5, 0.0415], ["Ga", "4j", 0.0886, 0.5, 0.66], ["Al", "2e", 0.25, 0, 0.4005]]}}, "notes_on_the_results": {"notes": ["DFT reaches this structure both by itself and after a learned potential has taken the relaxation's first steps. No distortion of lower symmetry was looked for, except any that an order of spins or orbitals brings, so the crystal may be unstable against one.", "No moments survive from a start with parallel spins."]}, "run_times": {"relaxation_and_ground_state": ["The learned potential PET-MAD, first guess at the structure, which DFT may not use (10 atoms): 18 s on 4 vCPUs (AMD EPYC).", "r²SCAN single point, 5 runs (10 atoms): from 14 s (48 k-points, spin-polarised) to 29 s (180 k-points, spin-polarised, light settings) on 4 vCPUs (Intel Xeon), summing to 1.7 min.", "r²SCAN relaxation, 2 runs (10 atoms): 9 s (220 k-points, 6 steps) and 18 s (504 k-points, 5 steps) on 16 vCPUs.", "r²SCAN relaxation, 2 runs (10 atoms, 84 k-points): 14 s (2 steps) and 25 s (7 steps) on 4 vCPUs (Intel Xeon).", "r²SCAN single point with band energies (10 atoms, 264 k-points, bands at 240 k-points): 14 s on 16 vCPUs (Intel Xeon).", "Together these used 22 vCPU-minutes."]}}